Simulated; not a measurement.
{"formula": "Sr3VSi2O8", "space_group": "P-3m1", "property": "relaxed structure and formation energy", "method": {"name": "r²SCAN+U (U = 1 eV on V)", "program": "dft", "known_error": "On oxides and halides with a U in our tests, it missed measured formation enthalpies by 0.03 eV per atom and volumes by 1% on average. Its competing phases and elements may have used any of our builds. Put on one zero, their energies agreed within 0.13 meV per atom in nine of ten, but about one magnetic run in fifty ended in another state."}, "notes": ["A learned potential took the relaxation's first steps, and DFT finished it. No distortion of lower symmetry was looked for, except any that an order of spins or orbitals brings, so the crystal may be unstable against one.", "The hull is built from a list of measured and predicted phases of these elements, in the same method. Most of those were relaxed by a learned potential and then loosely by DFT, which in a few left the potential's cell as it was.", "The energies of the metals with a U, and of O₂, F₂ and Cl₂, each have a shift that is fitted to measured formation enthalpies.", "A label such as Sr1 counts that element's sites, in the structure's order.", "The formation energy is relative to fcc Sr (ferromagnetic in r²SCAN, unlike the real metal; the moments lower that metal by about 8 meV per Sr atom), V's fitted energy, diamond Si and O₂'s fitted energy.", "Our list of phases has no other structure of this formula, so none was compared.", "Its gap is called direct or indirect in the zone of the magnetic cell, which is twice as large as the crystal's primitive cell and folds its bands.", "In our tests on oxides, the gap in r²SCAN with a U missed measured ones by 0.5 eV on average, and was about as often too wide as too narrow.", "r²SCAN+U can choose the wrong magnetic order, or give one to a crystal that really has none."], "values": {"formation_energy_eV_per_atom": -3.19, "energy_above_hull_meV_per_atom": 4, "band_gap_eV": 2.8, "gap_is_direct": false, "least_direct_gap_eV": 3.02, "density_g_per_cm3": 4.57, "volume_Å3_per_atom": 12.94, "magnetic_order": "antiferromagnetic", "kind_of_order_is_decided_in_this_method": true, "net_moment_μB_per_formula_unit": 0.0, "dimensions_of_bonding": 3, "is_polar": false, "nearest_neighbours_Å": {"Si–O": 1.59, "V–O": 2.12, "Sr–O": 2.31}, "neighbours": {"Sr1": "12 O (6 at 2.71 and 6 at 3.16 Å)", "Sr2": "10 O (1 at 2.31, 6 at 2.75 and 3 at 2.87 Å)", "V": "6 O at 2.12 Å [VO₆ octahedron, angles 85 to 95°]", "Si": "4 O (1 at 1.59 and 3 at 1.64 Å) [SiO₄ tetrahedron, angles 106 to 113°]", "O1": "1 Si at 1.59 Å and 4 Sr (1 at 2.31 and 3 at 3.16 Å)", "O2": "1 Si at 1.64 Å, 1 V at 2.12 Å (Si–O–V 164°) and 4 Sr (1 at 2.71, 2 at 2.75 and 1 at 2.87 Å)"}, "shortest_distances_of_other_pairs_Å": {"Sr–Si": 3.08, "Sr–V": 3.35, "V–Si": 3.73, "Sr–Sr": 3.85}, "lowest_mixture_of_other_formulas": [{"formula": "Sr2SiO4", "space_group": "P2_1/c", "share_of_atoms": 0.5, "formation_energy_eV_per_atom": -3.381, "structure_is_from": "the Materials Project"}, {"formula": "SrSiO3", "space_group": "C2/c", "share_of_atoms": 0.357, "formation_energy_eV_per_atom": -3.359, "structure_is_from": "the Materials Project"}, {"formula": "VO", "space_group": "Pmmn", "share_of_atoms": 0.143, "formation_energy_eV_per_atom": -2.125, "structure_is_from": "the Materials Project"}], "energy_above_that_mixture_meV_per_atom": 4}, "structure": {"cell": {"a": 5.474, "c": 6.98}, "sites": [["Sr", "1a", 0, 0, 0], ["Sr", "2d", "1/3", "2/3", 0.3424], ["V", "1b", 0, 0, 0.5], ["Si", "2d", "1/3", "2/3", 0.7832], ["O", "2d", "1/3", "2/3", 0.0112], ["O", "6i", 0.1741, 0.8259, 0.6914]], "relaxed_in": "r²SCAN+U (U = 1 eV on V)", "before_relaxation": {"source": "a calculated one from the Alexandria database", "space_group": "P-3m1", "cell": {"a": 5.55, "c": 7.054}, "sites": [["Sr", "1a", 0, 0, 0], ["Sr", "2d", "1/3", "2/3", 0.3397], ["V", "1b", 0, 0, 0.5], ["Si", "2d", "1/3", "2/3", 0.783], ["O", "2d", "1/3", "2/3", 0.0108], ["O", "6i", 0.1744, 0.8256, 0.6921]]}}, "notes_on_the_results": {"notes": ["Through its 12 O, Sr1 shares faces with 6 Sr and 2 V, edges with 6 Sr and 6 Si, and corners with 6 Sr. Through its 10 O, Sr2 shares faces with 6 Sr, 3 V and 1 Si, edges with 3 Si, and corners with 9 Sr and 1 Si. Through its 6 O, V shares faces with 8 Sr, and corners with 6 Si. Through its 4 O, Si shares a face with 1 Sr, edges with 6 Sr, and corners with 1 Sr and 3 V.", "Occupations of the d shells' natural orbitals, out of 1 for each spin, with U = 1 eV on V: V, majority 0.98 × 3, 0.14 × 2 and minority 0.12 × 2, 0.05 × 3."]}, "run_times": {"relaxation_and_ground_state": ["The learned potential PET-OMat, first guess at the structure, which DFT may not use (14 atoms): 17 s on 4 vCPUs (Intel Xeon).", "r²SCAN+U single point, 4 runs: from 6 s (14 atoms, 72 k-points, light settings) to 12 s (14 atoms, 72 k-points, spin-polarised) on 4 vCPUs (AMD EPYC), summing to 38 s.", "r²SCAN+U single point, 4 runs (spin-polarised): from 7 s (28 atoms, 36 k-points, light settings) to 34 s (28 atoms, 144 k-points) on 16 vCPUs (AMD EPYC), summing to 63 s.", "r²SCAN+U relaxation (14 atoms, 72 k-points, spin-polarised, 5 steps): 12 s on 16 vCPUs (AMD EPYC).", "r²SCAN+U single point with band energies, 2 runs (28 atoms, 144 k-points, spin-polarised): 23 s (bands at 10 k-points) and 36 s (bands at 74 k-points) on 16 vCPUs (AMD EPYC).", "Together these used 39 vCPU-minutes."]}}